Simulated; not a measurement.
{"formula": "AgZnF3", "space_group": "R-3c", "property": "Bader charges", "method": {"name": "r²SCAN, with Bader's analysis of the density", "program": "our DFT code", "known_error": "In our tests on over 100 crystals, our DFT code's and VASP's mean charges of an element differed by 0.01 e in the median, and by about 0.3 e at most, in perchlorates, where our DFT code's match a calculation with all the electrons."}, "notes": ["A Bader charge is not an oxidation state: in a salt it's usually smaller, and in an alloy it also counts how the atoms share the space.", "Our own script averages the atoms' charges, and gives any maximum of the density on a bond between two like atoms of a non-metal or metalloid to those atoms.", "The remaining notes are on the crystal's structure and ground state.", "r²SCAN puts Cu's and Ag's filled d levels too high, so such a compound's gap is typically 1 to 2 eV too narrow, and can close."], "caution": "The crystal's structure or ground state is in some doubt; see the notes after the results.", "structure": {"cell": {"a": 5.628, "c": 13.583}, "sites": [["Ag", "6a", 0, 0, 0.25], ["Zn", "6b", 0, 0, 0], ["F", "18e", 0.4259, 0, 0.25]], "relaxed_in": "r²SCAN", "starting_structure": "a calculated one from the Alexandria database"}, "values": {"mean_charges_e": {"Ag": 0.8, "Zn": 1.52, "F": -0.77}, "mean_basin_volumes_Å3": {"Ag": 18.1, "Zn": 8.2, "F": 11.9}}, "ground_state": {"method": "r²SCAN", "program": "our DFT code", "energy_above_hull_meV_per_atom": 0, "magnetic_order": "none"}, "notes_on_the_results": {"notes": ["The remaining notes are on the crystal's structure and ground state.", "Learned potentials relaxed some other structures of this formula and put them higher, and DFT didn't calculate them, so one may still be lower."]}, "run_times": {"this_property": ["Our DFT code, r²SCAN single point with Bader charges (10 atoms, 7×7×7 k-mesh): 10 s on 4 vCPUs (AMD EPYC)."]}}